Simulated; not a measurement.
{"title": "A matched pair for the selective deposition of P-doped Si: PH₂(tBu), with no inhibitor, on bare Si and on Si₃N₄", "precursor": "PH₂(tBu) [(tert-butyl)phosphine]", "series": ["Selective deposition: each precursor, with no inhibitor, on two surfaces. The first is bare Si(100), with buckled dimers (p(2×2)), and the second is amorphous Si₃N₄ with 4.3 NH₂ and 4.3 NH per nm²", "Selective deposition: PH₂(tBu) [(tert-butyl)phosphine], with no inhibitor, on two surfaces. The first is bare Si(100), with buckled dimers (p(2×2)), and the second is each member in turn"], "method": "Plane-wave PAW DFT, on periodic slabs. Learned potentials quenched any glass and proposed the poses and paths, and r²SCAN+rVV10 refined the lowest, so it gives the structures, bond lengths and charges. The other functionals' energies are single points on those structures, with hybrids only where the slab has a gap. A lower pose or path may exist, and only a few sorts of first reaction were searched.", "known_errors": "Such calculations failed our test of whether they predict a measured selectivity. A kinetic rule, which we fixed beforehand, turned their energies into a call of growth on one surface, on the other, or with no selectivity. It was right for 22 of 50 published cases (44%), where always saying “no selectivity” is right for 25. Of the 25 selective cases it got 6 and had 3 backwards, and it called 9 of the other 25 selective. Where all the functionals agreed it was right for 19 of 38. On 24 further cases it got 11, as does that same guess. This tests the slabs, the energies and that rule together, and says nothing of any one energy's accuracy. The simpler comparisons of rates that are given here weren't tested themselves, and neither they nor the methods' agreement should be read as a forecast of whether or where a film grows. Each surface is one small, ideal patch, which is taken to stay as it is. A rate is that of the most reactive site that was found, however scarce, so a face with few such sites can seem as reactive as one with many. Steps, grain boundaries, dirt, later reactions, the precursor's decomposition in the gas and the growth of nuclei are left out, so a ratio of first steps' rates isn't a film's selectivity. This method's transition states missed our check against measurements: r²SCAN+rVV10 put 18 of 19, mostly of small molecules on silicon and metals, lower against the gas than experiments do, and was off by 0.38 eV on average (76% of their mean size, or 3.7 decades in a rate at 250 °C), and rev-vdW-DF2 by 0.30 eV (59%). A second check judged r²SCAN+rVV10's mean errors by pass marks that we fixed beforehand. Its measurements are mostly of small molecules, and its desorptions mostly of weakly bound ones, near 200 K. The 55 free-energy barriers to desorption from metals were 22% off, mostly too high, which passes, but is no better than guessing one value for all (rev-vdW-DF2 was 30% off, mostly too low, and misses). Without Au and Ag r²SCAN+rVV10's error is 32%, which would miss. The 31 on bare oxides and graphite were 18% off, which passes (rev-vdW-DF2 was 29% off, and misses). The 20 prefactors of desorption were 1.5 decades off, mostly too high, which only just passes, but is no better than guessing one value for all. The 16 free-energy barriers to a first reaction on metals were 26% off, mostly too low, which misses (rev-vdW-DF2 was 26% off, mostly too low, and misses). The 14 free-energy barriers to a layer's decomposition on metals were 51% off, mostly too high, which misses, and is no better than guessing one value for all (rev-vdW-DF2 was 50% off, and misses). The worst was four times too high, in a perfect layer that left its fragments no free site, and 3 more layers gave no value. The 10 chances that a precursor reacts at a collision were 4.2 decades off, too high in 8, which misses, and is no better than guessing one value for all (rev-vdW-DF2 was 4.0 decades off, too high in 8, and misses). About half of those references are our estimates from the dose that saturates a face, whereas the calculation is for its best site. The 12 chances that H₂ or CH₄ reacts at a collision with a metal were 1.6 decades off, too high in 12, which passes (rev-vdW-DF2 was 1.0 decades off, too high in 10, and passes). The 43 full layers' densities were 27% off, which misses. On metals the outcome was right for 42 of 43 molecules that react on heating, and 18 of 27 that leave whole, which misses. Another 5 of its slowest cases hadn't ended. No rate was checked for a precursor of Mo, Ru or Hf, on a native oxide, or for any precursor on a layer. The Si₃N₄ slab isn't in its lowest form. The values here count from the slab as it was prepared, unless they say otherwise.", "definitions": "Energies are electronic ones, in eV, with no zero-point term. A binding energy, a top and a reaction energy count from the surface and the molecule apart, and are negative where they lie lower. A reaction's top is its highest saddle, or what stands in for one, and its products may lie higher still. Its barrier is that top above the whole molecule's bound state, as it's given. No barrier was searched between that state and the gas or a path's start, so the desorption barrier is taken as the binding's size. A reaction's values are those of the site where its path was followed, and its product may lie lower at another. A table of the fastest reaction's rates takes each method's own fastest at each temperature. A star marks what is bound to the surface, and ·H a molecule or ligand that has taken up a hydrogen.", "rates": {"about": "Rates are by transition-state theory, from each named method's energies on r²SCAN+rVV10's structures, with a value for each temperature. The spread is the range of the methods' logarithms. rev-vdW-DF2 and optB88-vdW are close kin, so their agreement shows little. Gases are ideal, with their translation, rigid rotation, symmetry number and spin. Calculated vibrations are r²SCAN+rVV10's harmonic ones, of the whole molecule and of the surface's light atoms that it engages. A small imaginary one counts as real, and any under 50 cm⁻¹ is raised to that. Estimated vibrations come from a rule of ours, which turns a gas's rigid motions into soft vibrations and is fitted to calculated ones, so their prefactors are only typical ones. On 919 calculated states, most of them outside that fit, it misses the free energy's thermal part by 12% on average (about 13-fold in a rate at 280 °C), and by far more with bulky ligands, so it's shifted to match a like calculated state where there is one. Every site is taken to cover 0.2 nm², to match the calculated one, to ignore its neighbours and to trap each molecule that strikes it while it's empty. Desorption follows from that by detailed balance. “At once” marks a constant over kT/h, about 10¹³ s⁻¹, where this theory fails and no spread is given. A reaction's rate is how fast an unreacted site is converted for good, if that were its only reaction. A product can fall back until its by-product leaves, or until a further step uses it up, which is assumed to take a second. Only the time that a site spends unreacted is counted, so a rate can exceed that step's. The rate includes the wait for a molecule, so it can't exceed the collisions, and methods that all reach that limit may still differ on the barrier. Tunnelling, other conformers and a weakly bound molecule's free gliding are left out, so the spread isn't the whole error. These are single steps on an ideal face, and not rates of growth.", "celsius": [400, 500, 600], "pressures_Pa": {"precursor": 10}}, "surfaces": {"bare Si": {"is": "bare Si(100), with buckled dimers (p(2×2))", "note": "The p(2×2) buckling stands in for the real face's closely related c(4×2).", "slab's_band_edges_from_the_vacuum_eV": {"r²SCAN+rVV10": {"highest_filled": -5.35, "lowest_empty": -4.9}, "HSE06-D3(BJ)": {"highest_filled": -5.51, "lowest_empty": -4.7}}}, "Si₃N₄": {"is": "amorphous Si₃N₄ with 4.3 NH₂ and 4.3 NH per nm²", "note": "This is one patch of 1.2 nm² of one glass, whose sites differ from each other and from other patches'. Its top has tetrahedra that share an edge, which may be unusually reactive.", "slab's_band_edges_from_the_vacuum_eV": {"r²SCAN+rVV10": {"highest_filled": -4.53, "lowest_empty": -0.76}, "HSE06-D3(BJ)": {"highest_filled": -5.15, "lowest_empty": -0.75}}}}, "precursor_on_the_clean_surfaces": {"bare Si": {"cell": "1.18 nm², 72 atoms before the gas, 2×2 k-points and 510 eV", "doubts": ["Scissions were searched for within a row of dimers. One across the trough between two rows is given only if a pose fell that way, and its top might be lower, as one molecule's was by 0.25 eV."], "whole_molecule": {"held_by": "1 bond between its P and the face's Si", "shortest_distances_Å": {"its P to the face's Si": 2.29}, "binding_energy_eV": {"r²SCAN+rVV10": -1.79, "rev-vdW-DF2": -1.61, "optB88-vdW": -1.69, "HSE06-D3(BJ)": -2.0, "spread": "0.39 eV (22%)"}, "vibrations": "calculated", "desorption": {"log10_prefactor_per_second_at_500_C": 16.9, "log10_rate_constant_per_second": {"r²SCAN+rVV10": [4.7, 6.3, 7.5], "rev-vdW-DF2": [6.1, 7.5, 8.6], "optB88-vdW": [5.5, 7.0, 8.1], "HSE06-D3(BJ)": [3.2, 5.0, 6.3], "spread": [2.9, 2.5, 2.3]}}}, "fastest_reaction_by_r²SCAN+rVV10_at_500_C": {"equation": "PH₂(tBu) → PH(tBu)* + H*", "doubts": ["Some of these results are doubtful; see the notes after them."], "sort": "scission of its P–H bond", "lengths_at_its_top_Å": {"P–H, parting": 1.76, "P–Si, forming": 2.26, "H–Si, forming": 1.82}, "barrier_eV": {"r²SCAN+rVV10": 0.53, "rev-vdW-DF2": 0.49, "optB88-vdW": 0.53, "HSE06-D3(BJ)": 0.66, "spread": "0.17 eV (32%)"}, "top_eV": {"r²SCAN+rVV10": -1.27, "rev-vdW-DF2": -1.11, "optB88-vdW": -1.16, "HSE06-D3(BJ)": -1.34, "spread": "0.23 eV (18%)"}, "reaction_energy_eV": {"r²SCAN+rVV10": -2.37, "rev-vdW-DF2": -1.96, "optB88-vdW": -2.12, "HSE06-D3(BJ)": -2.4, "spread": "0.44 eV (19%)"}, "vibrations": "calculated", "log10_prefactor_per_second_at_500_C": 13.0, "notes_on_the_results": {"doubts": ["By r²SCAN+rVV10 at 500 °C its product mostly falls back, so its rate rests on the assumed further step, and would be higher if that is quicker.", "Its reaction energy is that of a lower form of the product, to which no way was calculated."]}}, "other_reactions": [{"equation": "PH₂(tBu) → PH₂* + tBu*", "doubts": ["Some of these results are doubtful; see the notes after them."], "r²SCAN+rVV10": {"top_eV": -0.23, "reaction_energy_eV": -2.92}, "notes_on_the_results": {"doubts": ["Its saddle is that of one stage of the reaction, and wasn't joined to the reactants and the product, so a higher one may lie on the way."]}}]}, "Si₃N₄": {"cell": "1.16 nm², 105 atoms before the gas, 1×1 k-points and 510 eV", "whole_molecule": {"held_by": "1 hydrogen bond between its P and the face's H", "shortest_distances_Å": {"its P to the face's H": 2.58}, "bader_charge_of_the_bound_molecule_e": 0.01, "binding_energy_eV": {"r²SCAN+rVV10": -0.54, "rev-vdW-DF2": -0.47, "optB88-vdW": -0.63, "HSE06-D3(BJ)": -0.65, "ωB97M-V": -0.58, "spread": "0.18 eV (33%)"}, "vibrations": "calculated", "desorption": {"log10_rate_constant_per_second": {"r²SCAN+rVV10": [13.0, "at once", "at once"], "rev-vdW-DF2": ["at once", "at once", "at once"], "optB88-vdW": [12.3, 12.8, 13.1], "HSE06-D3(BJ)": [12.2, 12.7, 13.0], "ωB97M-V": [12.7, 13.1, "at once"]}}}, "fastest_reaction_by_r²SCAN+rVV10_at_500_C": {"equation": "N–H* + PH₂(tBu) → N–PH(tBu)* + H₂", "sort": "exchange of its H with the face's N–H", "lengths_at_its_top_Å": {"N–H, parting": 1.05, "P–H, parting": 2.15, "H–H, forming": 1.6, "P–N, forming": 1.83}, "barrier_eV": {"r²SCAN+rVV10": 2.36, "rev-vdW-DF2": 2.18, "optB88-vdW": 2.27, "HSE06-D3(BJ)": 2.35, "ωB97M-V": 2.47, "spread": "0.29 eV (12%)"}, "top_eV": {"r²SCAN+rVV10": 1.83, "rev-vdW-DF2": 1.71, "optB88-vdW": 1.64, "HSE06-D3(BJ)": 1.7, "ωB97M-V": 1.89, "spread": "0.25 eV (14%)"}, "reaction_energy_with_the_by_product_in_the_gas_eV": {"r²SCAN+rVV10": -0.03, "rev-vdW-DF2": -0.06, "optB88-vdW": -0.21, "HSE06-D3(BJ)": -0.1, "ωB97M-V": -0.08, "spread": "0.18 eV"}, "desorption_barrier_of_the_by_product_eV": {"r²SCAN+rVV10": 0.08, "rev-vdW-DF2": 0.08, "optB88-vdW": 0.11, "HSE06-D3(BJ)": 0.1, "ωB97M-V": 0.1, "spread": "0.03 eV"}, "vibrations": "calculated and estimated", "log10_prefactor_per_second_at_500_C": 10.8}, "other_reactions": [{"equation": "PH₂(tBu) → C₄H₁₀P* + H*, by P–H scission, with the H going to the face's N, opening one of the face's Si–N bonds", "r²SCAN+rVV10": {"top_eV": 1.21, "reaction_energy_eV": 0.26}, "notes_on_the_results": {"doubts": ["At 500 °C its product mostly falls back."]}}, {"equation": "N–H* + PH₂(tBu) → N–PH₂* + isobutane", "r²SCAN+rVV10": {"top_eV": 2.2, "reaction_energy_with_the_by_product_in_the_gas_eV": -0.15, "the_same_with_the_product_settled_to_a_lower_form_which_the_rates_do_not_use_eV": -0.31}}]}}, "comparison": {"about": "These are calculated steps on ideal slabs, and no forecast of whether or where a film grows, even where the methods agree. A rule that we built on such steps called 22 of 50 published cases of selective deposition rightly (44%), where always saying “no selectivity” gets 25. What follows comes from the same states as the rates above. The precursor's uptake is how often an empty site gains it for at least a second. Where the bound molecule stays that long, every collision is assumed to count, less any that a calculated saddle before that state turns back. Otherwise it's the collisions times the chance of its likeliest reaction that leaves its central atom there. It has a range where a product can fall back or carry that atom off, or where the whole molecule, if it ignored its neighbours, would fill most sites but leaves within a second, as the further step that uses that state up takes a second or no time. Where r²SCAN+rVV10 has a by-product leave within that second, its calculated exit is the further step, and gives no range.", "log10_of_the_precursor's_uptake_on_bare Si_over_that_on_Si₃N₄": {"r²SCAN+rVV10": ["14.7 to 18.5", "11.4 to 17.1", "9.4 to 15.7"], "rev-vdW-DF2": ["11.5 to 18.0", "9.6 to 16.4", "8.6 to 15.0"], "optB88-vdW": ["12.3 to 17.5", "9.9 to 15.9", "8.8 to 14.7"], "HSE06-D3(BJ)": ["13.7 to 17.6", "10.6 to 16.3", "8.3 to 15.0"], "spread": [3.2, 1.1]}, "at_500_C": "By r²SCAN+rVV10, on bare Si the precursor is taken up by reacting (PH₂(tBu) → PH(tBu)* + H*), at about 10^2 s⁻¹, or at about 10^4 s⁻¹ if that product, which can fall back, is used up at once. On bare Si that reaction may have an easier way than the one that is given, so the rate may be too low. On Si₃N₄ the precursor is taken up by reacting (N–H* + PH₂(tBu) → N–PH(tBu)* + H₂), at under 10^-10 s⁻¹, or at about 10^-10 s⁻¹ if the product of another path (PH₂(tBu) → C₄H₁₀P* + H*, by P–H scission, with the H going to the face's N, opening one of the face's Si–N bonds), which can fall back, is used up at once. Its calculated uptake is at least tenfold faster on bare Si by all 4 methods."}, "run_times": {"about": "Measured hours of all the calculations that this pair draws on, most of which other records share. A card is a GPU.", "programs": ["dft", "dft", "PET-MAD-S 1.6.0", "simple-dftd3 1.7"], "r²SCAN+rVV10": {"core_hours": 153.34}, "rev-vdW-DF2": {"core_hours": 6.44}, "optB88-vdW": {"core_hours": 6.96}, "HSE06-D3(BJ)": {"core_hours": 24.2}, "ωB97M-V": {"core_hours": 40.46, "card_hours": 0.01}, "searches, and other runs": {"core_hours": 170.34, "card_hours": 0.19}}}